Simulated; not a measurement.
{"material": "amorphous SiO₂/largely crystalline HfO₂ with an oxide layer of 75% La and 25% Mg", "family": "dipole layers between amorphous silica and largely crystalline hafnia", "design": {"dopant": "La", "codopant": "Mg", "share": 25}, "added_cations_1e14_per_cm2": {"La": 5.44, "Mg": 1.81}, "method": "Learned potentials made this structure. NEP89 quenched the two films, and PET-MAD relaxed them, and then, with every mass set to 25 u, melted the middle of the stack at 5000 K, held it at 3200 K for 4.5 ps, cooled it to 1400 K in 9 ps and then to 100 K, and relaxed it. r²SCAN at 500 eV (PAW, Γ point, dipole correction) then relaxed it for up to 12 steps, towards 0.12 eV/Å. Atoms tagged 0 stayed where the potentials put them, and those tagged 2 moved as one body. The undoped stacks' and crystalline oxides' values were calculated beforehand in the DFT code, with the same PAW files. A threshold shift is the vacuum step of a blank, which is the same stack with a layer of HfO₂, less this stack's.", "check_against_measurements": "This method missed its check: for six elements, differences between mean shifts were 0.32 V off, where 0.25 was allowed and predicting no change gives 0.44. That supports a large change's direction, and not its size. The other quantities are unchecked.", "limits": "There is no silicon channel, gate metal or fixed charge, and the layer was put at the interface by hand. The potentials have no explicit long-range electrostatics. PET-MAD's energies favour large dipoles more than r²SCAN's do, so it probably exaggerates differences between layers. The slab's free faces can set its gap. The melt's height is fixed by an assumed volume for each oxide, which the added thickness mostly repeats.", "note": "This is one small glass. Its step scatters from glass to glass by 0.6 to 1.2 V, depending on the layer, so only the mean of many is a prediction. A state's shares are as the DFT code divides it among the atoms, and another division would give other shares.", "zero_of_the_shifts": "The blank only adds HfO₂ to HfO₂, which should shift nothing, yet its vacuum step lies 0.26 ± 0.05 V from that of the stack with no layer, for an unknown cause. So the zero of these shifts is unsure by about that much, and those from the blank were mostly more negative than the measured ones.", "threshold_shift_of_all_cells_V": {"mean": -0.544, "standard_error": 0.069, "cells": 126, "mean_from_the_stack_with_no_layer": -0.279}, "r2SCAN": {"vacuum_step_hafnia_less_silica_eV": -0.712, "slab_gap_eV": 4.287, "highest_filled_state_shares": {"O": 0.95, "Si": 0.0, "Hf": 0.04, "La": 0.0, "Mg": 0.0}, "lowest_empty_state_shares": {"O": 0.38, "Si": 0.0, "Hf": 0.35, "La": 0.28, "Mg": 0.0}, "threshold_shift_V": -0.254, "largest_force_left_eV_per_angstrom": 0.802, "dopants": {"La": {"effective_coordination_number": 5.58, "oxygen_bond_angstrom": 2.44, "share_of_its_oxygens_on_Si": 0.58, "share_of_its_oxygens_on_Hf": 0.64}, "Mg": {"effective_coordination_number": 4.54, "oxygen_bond_angstrom": 2.013, "share_of_its_oxygens_on_Si": 0.56, "share_of_its_oxygens_on_Hf": 0.44}}, "Si_O_Si_bridges": 38, "oxygens_on_one_Si": 20, "O_O_bonds": 0}, "HSE06_on_that_structure": {"vacuum_step_hafnia_less_silica_eV": -0.821, "slab_gap_eV": 5.415}, "structure_from_the_learned_potentials": {"cell_angstrom": [10.5, 10.5, 29.0], "elements": "O Si Si Si O O O Si O O O O O O O Si O O Si Si O O Si O O Si O O Si O Si O Si O Si O O O Si O O O O O Si Si O O O Si O O O O Si O O Si O O O O O Si O Si O Si Si Si O O O O Hf O O O Hf Hf O Hf O Hf Hf O O Hf O O O O Hf O O O O Hf Hf O O O Hf O O Hf O O O O Hf O Hf Hf O O Hf Hf Hf O O O O O O O O O Hf O O Hf Hf Hf Hf O O O O Hf O O O O O O O La O O La La La O La La O Mg O O O Mg O", "tags": "0001010110010101001110110111000101111000000100001001010101111010110001011212121111122222121211121222222211212221121212112122121111212212112221111111111111111111111", "positions_angstrom": [[7.743, 0.365, 5.599], [9.655, 6.299, 8.218], [7.18, 1.645, 6.475], [10.458, 6.349, 10.994], [1.966, 5.513, 5.802], [2.749, 3.858, 9.799], [10.245, 7.582, 7.433], [1.783, 8.93, 10.276], [2.885, 8.939, 11.512], [6.762, 8.245, 5.405], [7.498, 1.3, 8.053], [8.585, 3.863, 11.792], [8.402, 5.485, 7.568], [5.767, 0.234, 12.243], [0.429, 5.288, 8.14], [7.817, 10.346, 15.873], [3.124, 0.401, 6.826], [3.268, 7.054, 7.564], [3.299, 3.48, 14.199], [3.17, 3.07, 11.162], [6.003, 8.147, 11.355], [9.973, 4.476, 5.848], [5.318, 6.679, 11.171], [6.302, 5.461, 11.434], [5.882, 6.712, 7.392], [9.152, 3.841, 16.693], [9.622, 6.766, 12.322], [7.255, 10.123, 10.143], [1.796, 0.036, 7.696], [5.55, 1.588, 6.275], [4.544, 6.226, 8.15], [4.746, 2.757, 14.104], [3.195, 3.532, 8.242], [9.344, 6.475, 9.789], [10.122, 3.432, 11.738], [0.21, 8.1, 15.339], [10.303, 2.271, 10.582], [1.057, 1.199, 8.59], [6.973, 10.341, 8.601], [4.412, 6.795, 5.266], [4.245, 4.676, 7.768], [9.366, 8.758, 5.414], [4.045, 2.17, 8.351], [4.699, 2.676, 11.251], [7.913, 9.271, 5.994], [8.308, 4.665, 6.17], [7.144, 5.593, 5.367], [2.264, 9.379, 8.741], [2.312, 1.619, 11.069], [2.872, 6.86, 5.986], [5.365, 10.351, 8.243], [4.651, 6.572, 9.697], [7.734, 9.245, 7.643], [4.054, 6.618, 12.202], [6.051, 6.814, 5.781], [0.707, 10.139, 10.707], [7.751, 3.126, 6.144], [6.74, 9.59, 11.624], [7.375, 0.739, 17.185], [3.542, 10.344, 15.961], [1.3, 10.391, 14.08], [1.903, 3.441, 7.23], [0.448, 4.812, 11.271], [0.908, 4.65, 6.707], [2.762, 3.707, 12.639], [3.133, 7.794, 12.788], [0.64, 10.018, 6.725], [0.274, 8.526, 6.234], [4.538, 0.976, 7.393], [0.947, 1.219, 10.223], [1.712, 7.989, 5.596], [1.064, 7.479, 10.497], [0.691, 6.029, 17.942], [2.171, 5.92, 21.913], [1.645, 9.321, 15.996], [10.144, 2.424, 21.706], [6.305, 7.874, 19.996], [2.172, 9.42, 21.916], [0.086, 2.357, 19.468], [6.134, 5.956, 19.291], [3.158, 4.786, 15.154], [9.938, 6.14, 19.502], [9.195, 0.327, 19.112], [3.638, 9.419, 23.313], [6.302, 0.676, 22.211], [7.417, 2.427, 21.914], [4.889, 5.925, 21.729], [6.302, 7.674, 22.212], [6.407, 10.043, 15.091], [4.932, 0.673, 23.686], [3.473, 8.125, 19.69], [7.748, 4.176, 23.73], [0.114, 9.455, 19.55], [8.057, 5.613, 19.173], [9.252, 3.263, 18.234], [7.414, 9.425, 21.917], [10.405, 3.328, 15.843], [3.637, 2.418, 23.313], [8.894, 2.424, 23.294], [10.187, 7.674, 23.661], [7.746, 0.677, 23.729], [10.143, 5.923, 21.706], [3.636, 5.919, 23.311], [4.889, 9.424, 21.73], [0.911, 7.536, 20.103], [0.342, 1.61, 14.814], [2.489, 7.668, 23.73], [1.07, 0.717, 16.571], [2.49, 4.169, 23.729], [4.933, 7.67, 23.687], [1.058, 0.669, 22.194], [5.968, 5.316, 17.389], [5.042, 8.766, 15.804], [1.058, 4.169, 22.192], [6.406, 0.35, 19.86], [2.489, 0.669, 23.734], [7.174, 5.571, 15.739], [8.894, 5.923, 23.294], [2.35, 7.175, 18.438], [1.738, 2.57, 18.39], [10.188, 4.171, 23.662], [9.066, 8.118, 19.238], [10.185, 0.674, 23.662], [4.933, 4.173, 23.688], [1.263, 9.002, 17.974], [4.89, 2.426, 21.731], [3.691, 0.625, 18.805], [8.252, 9.018, 16.723], [4.72, 9.592, 19.559], [5.878, 4.121, 20.06], [2.172, 2.418, 21.916], [7.642, 9.501, 18.604], [1.057, 7.67, 22.192], [8.893, 9.423, 23.294], [2.96, 1.463, 17.155], [7.416, 5.924, 21.915], [0.084, 2.699, 13.114], [5.609, 9.068, 17.776], [7.748, 7.674, 23.728], [6.302, 4.175, 22.212], [10.143, 9.424, 21.706], [0.731, 4.195, 20.121], [1.046, 0.684, 20.142], [9.045, 0.485, 14.969], [2.399, 2.29, 14.919], [8.052, 9.358, 12.502], [1.744, 7.264, 13.359], [3.749, 0.496, 13.262], [2.933, 7.644, 16.492], [7.206, 4.92, 13.943], [10.083, 8.972, 13.204], [6.713, 2.501, 18.351], [3.423, 3.527, 19.778], [3.615, 5.542, 18.628], [0.93, 5.97, 15.292], [6.49, 3.031, 12.53], [4.33, 2.952, 17.525], [7.978, 5.692, 12.312], [3.936, 8.708, 13.892], [7.614, 3.477, 16.308], [6.018, 7.136, 15.415], [4.153, 4.825, 16.855], [9.128, 5.471, 16.323]]}, "structure_after_r2SCAN": {"cell_angstrom": [10.5, 10.5, 29.0], "elements": "O Si Si Si O O O Si O O O O O O O Si O O Si Si O O Si O O Si O O Si O Si O Si O Si O O O Si O O O O O Si Si O O O Si O O O O Si O O Si O O O O O Si O Si O Si Si Si O O O O Hf O O O Hf Hf O Hf O Hf Hf O O Hf O O O O Hf O O O O Hf Hf O O O Hf O O Hf O O O O Hf O Hf Hf O O Hf Hf Hf O O O O O O O O O Hf O O Hf Hf Hf Hf O O O O Hf O O O O O O O La O O La La La O La La O Mg O O O Mg O", "tags": "0001010110010101001110110111000101111000000100001001010101111010110001011212121111122222121211121222222211212221121212112122121111212212112221111111111111111111111", "positions_angstrom": [[7.743, 0.365, 5.599], [9.655, 6.299, 8.218], [7.18, 1.645, 6.475], [10.448, 6.492, 10.955], [1.966, 5.513, 5.802], [2.835, 3.913, 9.786], [10.245, 7.582, 7.433], [1.723, 9.026, 10.237], [2.824, 9.065, 11.431], [6.762, 8.245, 5.405], [7.498, 1.3, 8.053], [8.516, 4.195, 11.501], [8.402, 5.485, 7.568], [5.434, -0.355, 11.97], [0.429, 5.288, 8.14], [7.662, 10.83, 15.513], [3.124, 0.401, 6.826], [3.268, 7.054, 7.564], [3.267, 3.882, 14.067], [3.166, 3.133, 11.165], [6.525, 7.68, 11.291], [9.973, 4.476, 5.848], [5.25, 6.603, 11.129], [6.012, 5.219, 11.264], [5.882, 6.712, 7.392], [9.0, 4.304, 16.353], [9.598, 6.951, 12.241], [7.272, 9.979, 10.112], [1.796, 0.036, 7.696], [5.55, 1.588, 6.275], [4.544, 6.226, 8.15], [4.734, 3.223, 14.109], [3.195, 3.532, 8.242], [9.28, 6.548, 9.765], [10.021, 3.653, 11.514], [0.316, 8.487, 15.117], [10.207, 2.408, 10.428], [1.057, 1.199, 8.59], [6.973, 10.341, 8.601], [4.412, 6.795, 5.266], [4.245, 4.676, 7.768], [9.366, 8.758, 5.414], [4.045, 2.17, 8.351], [4.605, 2.483, 11.456], [7.913, 9.271, 5.994], [8.308, 4.665, 6.17], [7.144, 5.593, 5.367], [2.264, 9.379, 8.741], [2.184, 1.764, 11.076], [2.872, 6.86, 5.986], [5.365, 10.351, 8.243], [4.568, 6.683, 9.677], [7.734, 9.245, 7.643], [4.14, 6.896, 12.254], [6.051, 6.814, 5.781], [0.63, 10.232, 10.666], [7.751, 3.126, 6.144], [6.736, 9.356, 11.55], [7.304, 1.234, 16.839], [3.555, 10.881, 15.683], [1.249, 10.794, 13.839], [1.903, 3.441, 7.23], [0.465, 4.962, 11.107], [0.908, 4.65, 6.707], [2.764, 4.009, 12.496], [3.051, 7.993, 12.714], [0.64, 10.018, 6.725], [0.274, 8.526, 6.234], [4.538, 0.976, 7.393], [0.864, 1.325, 10.199], [1.712, 7.989, 5.596], [1.016, 7.582, 10.358], [0.722, 6.569, 17.601], [2.143, 6.525, 21.538], [1.745, 9.759, 15.692], [10.116, 3.029, 21.331], [6.329, 8.467, 19.644], [2.144, 10.025, 21.541], [0.028, 2.948, 19.093], [6.087, 6.542, 18.949], [3.095, 5.257, 14.918], [9.905, 6.716, 19.128], [9.156, 0.862, 18.735], [3.61, 10.024, 22.938], [6.274, 1.281, 21.836], [7.389, 3.032, 21.539], [4.861, 6.53, 21.354], [6.274, 8.279, 21.837], [6.224, 10.615, 14.751], [4.904, 1.278, 23.311], [3.486, 8.686, 19.448], [7.72, 4.781, 23.355], [0.111, 10.039, 19.172], [8.025, 6.215, 18.797], [9.097, 3.753, 17.897], [7.386, 10.03, 21.541], [10.258, 3.753, 15.534], [3.609, 3.023, 22.938], [8.866, 3.029, 22.919], [10.159, 8.279, 23.286], [7.718, 1.282, 23.354], [10.115, 6.528, 21.331], [3.608, 6.524, 22.936], [4.861, 10.029, 21.355], [0.885, 8.113, 19.753], [0.248, 1.966, 14.6], [2.461, 8.273, 23.355], [1.031, 1.12, 16.325], [2.462, 4.774, 23.354], [4.905, 8.275, 23.312], [1.03, 1.274, 21.819], [5.924, 5.991, 17.018], [4.979, 9.204, 15.607], [1.03, 4.774, 21.816], [6.371, 0.936, 19.518], [2.461, 1.274, 23.359], [7.142, 6.181, 15.388], [8.866, 6.528, 22.919], [2.379, 7.708, 18.209], [1.659, 3.157, 17.988], [10.16, 4.776, 23.287], [9.084, 8.681, 18.837], [10.157, 1.279, 23.287], [4.905, 4.778, 23.312], [1.325, 9.503, 17.669], [4.862, 3.031, 21.355], [3.669, 1.25, 18.513], [8.095, 9.487, 16.348], [4.673, 10.191, 19.232], [5.883, 4.694, 19.689], [2.144, 3.023, 21.54], [7.623, 10.026, 18.264], [1.029, 8.275, 21.816], [8.865, 10.028, 22.919], [2.888, 2.017, 16.803], [7.388, 6.529, 21.54], [-0.02, 2.982, 12.899], [5.568, 9.603, 17.493], [7.72, 8.279, 23.353], [6.274, 4.78, 21.837], [10.115, 10.029, 21.331], [0.675, 4.778, 19.744], [1.004, 1.288, 19.765], [8.913, 0.974, 14.651], [2.298, 2.774, 14.794], [7.961, 9.455, 12.564], [1.65, 7.347, 13.101], [3.846, 0.746, 13.031], [3.131, 8.175, 16.356], [7.178, 5.475, 13.608], [10.088, 9.225, 13.036], [6.59, 2.986, 18.009], [3.405, 4.014, 19.426], [3.652, 6.085, 18.384], [0.838, 6.263, 15.109], [6.541, 3.437, 12.63], [4.277, 3.516, 17.206], [7.806, 6.132, 11.822], [3.574, 8.98, 13.908], [7.465, 4.006, 15.925], [6.044, 7.732, 14.951], [4.128, 5.394, 16.574], [9.064, 5.944, 16.034]]}, "run_times": ["melt and quench of 2 cells with the learned potential PET-MAD, 64 runs (163 atoms): 2,056 to 5,463 s each on 4 vCPUs (AMD EPYC, Intel Xeon).", "r²SCAN relaxation, 126 runs (163 atoms): 130 to 1,142 s each on 16 vCPUs (AMD EPYC, Intel Xeon).", "HSE06 single point, 4 runs (163 atoms): 418 to 1,018 s each on 16 vCPUs (AMD EPYC, Intel Xeon)."]}